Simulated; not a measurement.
{"material": "amorphous Ge₂₈As₂₂Se₃₆Te₁₄", "family": "selector and phase-change alloys", "design": {"base": "Se", "second": "As", "second_percent": 22, "third": "Ge", "third_percent": 28, "fourth": "Te", "fourth_percent": 14}, "nominal_atomic_percent": {"As": 22.0, "Ge": 28.0, "Se": 36.0, "Te": 14.0}, "method": "One cell of this glass, which learned potentials quenched from the melt and DFT then relaxed. One cell's values scatter about the glass's. The melts were cooled under a load, which was chosen to bring six trial glasses near their measured densities. So fast a quench leaves more disorder than a real glass has, and the composition may really crystallise or unmix. VASP then calculated the cells in r²SCAN+rVV10 at one k-point, without spin. A cell counts as relaxed if no force is over 0.15 eV/Å. A learned potential proposes how the ions follow a strain or a field, and directions in which it slides are pinned. That can leave one cell's modulus a fifth too high. The moduli are Voigt's averages, an upper bound. Neighbours are counted within 0.4 Å of the sum of their covalent radii but not across four-membered rings, and their means are over the atoms. The mean bond length averages each kind of bond's median. The formation energy is from the elements' crystals and molecules, whose runs had their own cutoff and k-meshes, with no correction. The electrons' responses are plain r²SCAN's. The spectrum is of independent electrons on a finer mesh, with the empty bands raised by HSE06's shift. Tauc's line is fitted where α is 100,000 to 400,000 per cm. The index is at 1550 nm, from that spectrum alone. The index leaves out the defects' absorption, below the Tauc gap or under 0.25 eV in r²SCAN. A nearly gapless cell's index can be a fifth from the others'.", "check_against_measurements": {"summary": "Against measurements on chalcogenide films and glasses, this method's mean error, and its root-mean-square error in a change, were: density 3% low and 4% (32 cases, and 1 with no value); Young's modulus 14% low and 20% (32 cases); index 7% high and 11% (18 cases); dielectric constant κ 4% high and 24% (8 cases, and 2 with no value); Tauc gap 22% low and 29% (27 cases). Over amorphous materials of all sorts, they were 1% high and 2% for 50 bond lengths, and 1% high and 13% for 53 coordination numbers. Between like materials the Tauc gap did no better than predicting no change. There were too few cases to judge dielectric constant κ. No formation energy or thermal conductivity was compared.", "properties": {"density": {"bar": "met", "least_change_taken_as_resolved": "10%"}, "Young's modulus": {"bar": "missed, with an error in a change of 20%, against a bar of 13% and 44% for predicting no change", "least_change_taken_as_resolved": "22%"}, "refractive index": {"bar": "missed, with an error in a change of 11%, against a bar of 3.5% and 22% for predicting no change", "least_change_taken_as_resolved": "13%"}, "mean bond length": {"bar": "missed, with an error in a change of 2.7% among films, against a bar of 2% and 22% for predicting no change", "least_change_taken_as_resolved": "4%"}, "mean coordination number": {"bar": "missed, with an error in a change of 13% (15% among films), against a bar of 10% and 69% for predicting no change", "least_change_taken_as_resolved": "17%"}}, "failed": {"Tauc gap, between like materials": "an error in a change of 29%, against a bar of 9% and 24% for predicting no change"}}, "atoms_in_the_cell": {"As": 22, "Ge": 28, "Se": 36, "Te": 14}, "density_g_per_cm3": 4.639, "youngs_modulus_gpa": 19.277, "mean_coordination": 2.8, "mean_bond_length_angstrom": 2.474, "formation_energy_ev_per_atom": -0.058, "static_dielectric_constant": 13.263, "refractive_index": 3.188, "tauc_gap_ev": 0.958, "bulk_modulus_gpa": 15.483, "shear_modulus_gpa": 7.457, "electronic_dielectric_constant": 9.241, "hse06_gap_between_levels_at_gamma_ev": 0.951, "failures": [], "structure_from_the_learned_potential": {"cubic_cell_side_angstrom": 14.313, "positions_angstrom": {"As": [[9.703, 6.944, 6.7], [11.31, 13.815, 13.579], [10.257, 8.663, 10.197], [2.494, 12.502, 0.948], [1.648, 11.371, 4.367], [10.387, 12.651, 11.555], [11.656, 4.904, 8.986], [7.056, 1.941, 7.94], [3.135, 10.704, 2.539], [8.142, 5.849, 8.279], [13.938, 8.354, 6.703], [7.351, 2.757, 4.006], [0.572, 5.31, 0.403], [13.79, 5.678, 9.976], [7.201, 7.874, 3.668], [11.378, 7.301, 8.441], [5.107, 0.397, 7.579], [10.408, 12.09, 0.873], [7.343, 3.857, 6.23], [8.267, 3.617, 11.008], [6.204, 12.989, 6.023], [9.42, 10.522, 8.777]], "Ge": [[12.435, 8.593, 0.55], [8.89, 9.275, 6.749], [3.329, 0.411, 4.486], [0.376, 9.697, 8.67], [1.628, 9.052, 5.426], [11.103, 4.101, 3.614], [14.221, 13.49, 8.555], [6.467, 9.228, 6.722], [10.708, 4.365, 11.235], [8.124, 12.226, 12.566], [1.175, 1.367, 3.734], [1.478, 7.586, 0.067], [1.456, 8.998, 2.067], [6.004, 6.801, 7.497], [1.043, 1.737, 9.903], [4.397, 13.183, 12.015], [8.627, 1.343, 11.837], [8.075, 8.687, 0.161], [8.434, 6.79, 12.807], [2.659, 7.122, 8.657], [4.071, 1.905, 1.431], [11.676, 11.051, 8.08], [1.853, 4.106, 2.165], [9.314, 1.488, 4.773], [2.965, 0.908, 12.585], [14.279, 3.611, 11.165], [12.12, 0.54, 2.14], [3.156, 10.375, 12.796]], "Se": [[3.354, 12.644, 5.62], [1.62, 8.496, 10.288], [12.899, 10.394, 10.024], [1.57, 1.735, 1.314], [10.004, 14.178, 3.261], [4.257, 4.111, 2.263], [3.78, 11.235, 10.697], [11.461, 6.526, 1.307], [9.993, 0.287, 10.249], [1.374, 11.728, 7.892], [12.422, 10.046, 6.012], [5.323, 5.133, 5.885], [6.745, 13.785, 11.319], [8.069, 12.524, 0.604], [4.078, 1.958, 6.065], [12.279, 2.957, 1.905], [5.081, 1.652, 13.679], [2.027, 7.405, 3.731], [0.245, 13.992, 10.857], [10.968, 2.942, 5.681], [4.867, 0.082, 2.711], [4.725, 6.38, 9.516], [3.382, 8.644, 6.98], [12.311, 2.888, 12.273], [13.919, 8.146, 13.024], [5.969, 11.38, 7.808], [9.668, 1.237, 13.939], [0.529, 1.279, 7.616], [1.126, 11.25, 13.691], [10.761, 6.314, 12.612], [4.627, 11.816, 14.174], [9.293, 10.907, 5.074], [3.489, 8.028, 13.11], [11.985, 13.372, 7.775], [0.999, 3.67, 4.355], [5.687, 9.546, 4.524]], "Te": [[13.546, 14.221, 4.349], [10.821, 10.083, 13.457], [3.572, 2.134, 10.277], [7.134, 4.593, 13.136], [8.573, 0.06, 6.874], [13.372, 9.976, 2.537], [7.81, 7.663, 10.247], [1.084, 5.148, 7.975], [5.913, 7.607, 1.402], [12.248, 6.436, 3.787], [6.849, 9.996, 12.439], [1.978, 4.258, 12.753], [9.216, 9.481, 2.882], [8.657, 4.592, 2.739]]}}, "structure_relaxed_by_dft": {"cubic_cell_side_angstrom": 14.383, "positions_angstrom": {"As": [[9.755, 7.078, 6.743], [11.323, 13.868, 13.643], [10.369, 8.753, 10.276], [2.349, 12.443, 1.082], [1.324, 11.099, 4.398], [10.416, 12.636, 11.644], [11.751, 4.961, 8.979], [7.071, 2.077, 8.043], [3.048, 10.645, 2.674], [8.248, 6.013, 8.397], [13.94, 8.308, 6.844], [7.378, 2.789, 4.093], [0.46, 5.298, 0.321], [13.888, 5.705, 9.991], [7.241, 7.965, 3.741], [11.442, 7.375, 8.482], [5.142, 0.492, 7.652], [10.453, 12.166, 0.887], [7.428, 3.945, 6.292], [8.3, 3.592, 10.958], [6.093, 13.047, 6.173], [9.546, 10.63, 8.871]], "Ge": [[12.531, 8.642, 0.615], [8.974, 9.411, 6.832], [3.413, 0.371, 4.548], [0.437, 9.753, 8.666], [1.515, 8.838, 5.385], [11.158, 4.121, 3.456], [0.001, 13.531, 8.562], [6.539, 9.366, 6.829], [10.76, 4.384, 11.215], [8.126, 12.27, 12.623], [1.235, 1.278, 3.759], [1.349, 7.578, 14.359], [1.446, 8.899, 2.026], [6.077, 6.911, 7.591], [1.086, 1.76, 9.903], [4.362, 13.261, 12.167], [8.679, 1.305, 11.857], [8.081, 8.767, 0.255], [8.457, 6.885, 12.868], [2.729, 7.157, 8.627], [4.073, 1.942, 1.432], [11.818, 11.127, 8.163], [1.733, 4.094, 2.122], [9.376, 1.566, 4.851], [2.971, 0.978, 12.658], [14.337, 3.608, 11.148], [12.11, 0.456, 2.206], [3.114, 10.388, 12.947]], "Se": [[3.711, 12.668, 5.593], [1.71, 8.539, 10.252], [13.069, 10.47, 10.091], [1.602, 1.71, 1.31], [10.006, 14.26, 3.358], [4.15, 4.168, 2.24], [3.748, 11.294, 10.856], [11.352, 6.531, 1.133], [10.019, 0.2, 10.291], [1.458, 11.767, 7.853], [12.538, 10.123, 6.098], [5.429, 5.252, 5.973], [6.754, 13.875, 11.406], [8.117, 12.582, 0.606], [4.219, 2.006, 6.03], [12.235, 2.852, 1.761], [5.091, 1.689, 13.744], [1.965, 7.222, 3.653], [0.33, 14.068, 10.866], [11.119, 3.04, 5.544], [4.893, 0.132, 2.688], [4.778, 6.462, 9.585], [3.449, 8.43, 6.767], [12.359, 2.901, 12.255], [13.887, 8.107, 12.967], [5.952, 11.431, 7.991], [9.713, 1.29, 13.97], [0.655, 1.245, 7.613], [1.049, 11.21, 13.804], [10.779, 6.393, 12.51], [4.527, 11.876, 14.34], [9.346, 10.977, 5.091], [3.446, 8.032, 13.21], [12.124, 13.454, 7.848], [0.909, 3.585, 4.317], [5.721, 9.635, 4.624]], "Te": [[13.661, 14.212, 4.364], [10.894, 10.183, 13.54], [3.595, 2.235, 10.386], [7.177, 4.639, 13.063], [8.901, 0.443, 7.135], [13.662, 10.108, 2.795], [7.876, 7.902, 10.289], [1.135, 5.178, 7.985], [5.941, 7.661, 1.487], [12.211, 6.483, 3.598], [6.768, 10.061, 12.609], [1.955, 4.247, 12.788], [9.306, 9.512, 2.934], [8.656, 4.574, 2.715]]}}, "run_times": ["melt and quench on a learned NEP in LAMMPS, and an anneal on PET-MAD-S 1.6, 6 runs (100 atoms): 1,270 to 1,342 s each on 4 vCPUs (AMD EPYC).", "r²SCAN+rVV10 relaxation in VASP, 6 runs (100 atoms): 810 to 2,263 s each on 16 vCPUs (AMD EPYC).", "r²SCAN response to a field in VASP, 4 runs (100 atoms): 1,163 to 3,202 s each on 16 vCPUs (AMD EPYC, Intel Xeon).", "r²SCAN+rVV10 force constants in VASP, 4 runs (100 atoms): 345 to 596 s each on 16 vCPUs (AMD EPYC, Intel Xeon).", "r²SCAN+rVV10 elastic constants in VASP, 6 runs (100 atoms): 570 to 1,208 s each on 16 vCPUs (AMD EPYC, Intel Xeon).", "HSE06 levels in VASP, 4 runs (100 atoms): 170 to 384 s each on 16 vCPUs (AMD EPYC, Intel Xeon).", "r²SCAN optical spectrum in VASP, 4 runs (100 atoms): 355 to 652 s each on 16 vCPUs (AMD EPYC, Intel Xeon)."]}